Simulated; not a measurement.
{"formula": "La4MnOS6", "space_group": "P6_3mc", "property": "effective masses", "method": {"name": "r²SCAN without spin–orbit coupling or phonons, as the bare bands' conductivity masses, averaged over each edge's carriers at 300 K", "program": "The DFT code and BoltzTraP2 26.3.1", "known_error": "We have no test on magnets or on bands as narrow as its electrons', whose masses depend strongly on the functional, and whose real carriers often hop as small polarons."}, "notes": ["A carrier's mass is the harmonic mean over directions.", "The distance to the next band is the least at one k-point, among the states within 0.1 eV of the edge.", "The moments are held in their order, which a real crystal may have lost at 300 K. Another order, even of nearly the same energy, can halve or double a heavy mass.", "The remaining notes are on the crystal's structure and ground state.", "r²SCAN can choose the wrong magnetic order, or give one to a crystal that really has none."], "caution": "The crystal's structure or ground state is in some doubt; see the notes after the results.", "structure": {"cell": {"a": 9.517, "c": 6.855}, "sites": [["La", "2b", "1/3", "2/3", 0], ["La", "6c", 0.1975, 0.8025, 0.4672], ["Mn", "2a", 0, 0, 0.2804], ["O", "2b", "1/3", "2/3", 0.3459], ["S", "6c", 0.1231, 0.8769, 0.0679], ["S", "6c", 0.4693, 0.5307, 0.7453]], "relaxed_in": "r²SCAN", "starting_structure": "a measured one from the Crystallography Open Database"}, "values": {"electron_mass_mₑ": 3.3, "electron_masses_by_direction_mₑ": {"in the ab plane": 5.9, "along c": 1.7}, "electron_density_of_states_mass_mₑ": 4.2, "effective_density_of_conduction_states_at_300_K_per_cm3": 2.2e+20, "conduction_bottom_at": "H", "distance_to_the_next_conduction_band_of_its_spin_eV": 0.0, "hole_mass_mₑ": 1.7, "hole_masses_by_direction_mₑ": {"in the ab plane": 1.8, "along c": 1.5}, "hole_density_of_states_mass_mₑ": 2.9, "effective_density_of_valence_states_at_300_K_per_cm3": 1.3e+20, "valence_top_at": "A", "distance_to_the_next_valence_band_of_its_spin_eV": 0.0}, "ground_state": {"method": "r²SCAN", "program": "dft", "energy_above_hull_meV_per_atom": 15, "magnetic_order": "antiferromagnetic"}, "notes_on_the_results": {"notes": ["Two bands of one spin meet at the valence top.", "The remaining notes are on the crystal's structure and ground state.", "Without a U, the gap in r²SCAN of a compound with moments on an open d shell can be several times too narrow."]}, "run_times": {"this_property": ["r²SCAN single point with band energies, 5 runs (24 atoms, 96 k-points, spin-polarised): from 50 s (bands at 24 k-points) to 4.9 min (bands at 320 k-points) on 16 vCPUs (AMD EPYC), summing to 17 min.", "BoltzTraP2, band interpolation and Boltzmann transport (24 atoms, 12 bands, 323 irreducible k-points): 6 s on 4 vCPUs (AMD EPYC).", "Together these used 4.5 vCPU-hours."]}}